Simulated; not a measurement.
{"formula": "SrCaSi", "space_group": "Pnma", "property": "Raman spectrum", "method": {"name": "harmonic modes at Γ, from force constants, Born charges and Raman tensors by perturbation theory in r²SCAN, with Placzek's formula for a powder's areas at 532 nm and 300 K, off resonance", "program": "The DFT code, with our own scripts for the modes, their symmetries and their areas", "known_error": "In our tests on 40 insulators, half of 110 measured Raman lines were met within 1.4%, and nine in ten within 7%; the line of largest area was the one that is measured strongest in 8 of 10 crystals (whose spectra we took from memory), and no efficiency was set against a measured one."}, "notes": ["Strongest means of largest area. Widths aren't calculated, and a narrow line may stand taller.", "Only a few kinds of bond are examined in naming a mode's motion, so it may also stretch others."], "caution": "Some of these results are doubtful; see the notes after them.", "values": {"lines_allowed_by_symmetry": 18, "strongest_line_cm-1": 229, "strongest_line_percent_of_area": 44, "strongest_line_efficiency_1e-9_per_cm_per_sr": 5300, "total_efficiency_1e-9_per_cm_per_sr": 12000, "lines": [{"frequency_cm-1": 78, "symmetry": "Ag", "area_percent_of_strongest": 18, "kinetic_energy_and_motion": "Sr 96%"}, {"frequency_cm-1": 81, "symmetry": "B1g", "area_percent_of_strongest": 12, "kinetic_energy_and_motion": "Sr 90%"}, {"frequency_cm-1": 91, "symmetry": "B3g", "area_percent_of_strongest": 21, "kinetic_energy_and_motion": "Sr 99%"}, {"frequency_cm-1": 91, "symmetry": "B2g", "area_percent_of_strongest": "<1", "kinetic_energy_and_motion": "Sr 86%"}, {"frequency_cm-1": 93, "symmetry": "Ag", "area_percent_of_strongest": 10, "kinetic_energy_and_motion": "Sr 85%"}, {"frequency_cm-1": 115, "symmetry": "B2g", "area_percent_of_strongest": 2, "kinetic_energy_and_motion": "Sr 97%"}, {"frequency_cm-1": 130, "symmetry": "Ag", "area_percent_of_strongest": 14, "kinetic_energy_and_motion": "Ca 62%, Si 35%"}, {"frequency_cm-1": 143, "symmetry": "B3g", "area_percent_of_strongest": 3, "kinetic_energy_and_motion": "Si 51%, Ca 48%"}, {"frequency_cm-1": 162, "symmetry": "B1g", "area_percent_of_strongest": 2, "kinetic_energy_and_motion": "Si 56%, Ca 36%"}, {"frequency_cm-1": 163, "symmetry": "B2g", "area_percent_of_strongest": "<1", "kinetic_energy_and_motion": "Ca 98%"}, {"frequency_cm-1": 177, "symmetry": "Ag", "area_percent_of_strongest": 24, "kinetic_energy_and_motion": "Ca 65%, Si 23%"}, {"frequency_cm-1": 192, "symmetry": "B2g", "area_percent_of_strongest": "<1", "kinetic_energy_and_motion": "Ca 72%, Si 17%"}, {"frequency_cm-1": 193, "symmetry": "Ag", "area_percent_of_strongest": 8, "kinetic_energy_and_motion": "Si 71%, Ca 25%; stretches Ca–Si"}, {"frequency_cm-1": 217, "symmetry": "B2g", "area_percent_of_strongest": 3, "kinetic_energy_and_motion": "Si 91%"}, {"frequency_cm-1": 222, "symmetry": "B1g", "area_percent_of_strongest": "<1", "kinetic_energy_and_motion": "Ca 55%, Si 42%; stretches Ca–Si"}, {"frequency_cm-1": 223, "symmetry": "B3g", "area_percent_of_strongest": "<1", "kinetic_energy_and_motion": "Ca 51%, Si 49%; stretches Ca–Si"}, {"frequency_cm-1": 229, "symmetry": "Ag", "area_percent_of_strongest": 100, "kinetic_energy_and_motion": "Si 67%, Ca 33%; stretches Ca–Si"}, {"frequency_cm-1": 244, "symmetry": "B2g", "area_percent_of_strongest": 10, "kinetic_energy_and_motion": "Si 89%; stretches Ca–Si"}], "optical_modes_by_where_symmetry_allows_them": {"Raman": "6Ag + 3B1g + 6B2g + 3B3g", "infrared": "5B1u + 2B2u + 5B3u", "neither Raman nor infrared": "3Au"}, "mean_electronic_permittivity": 12.16}, "structure": {"cell": {"a": 8.098, "b": 4.933, "c": 9.097}, "sites": [["Sr", "4c", 0.0222, 0.25, 0.1794], ["Ca", "4c", 0.1475, 0.25, 0.5744], ["Si", "4c", 0.2681, 0.25, 0.895]], "relaxed_in": "r²SCAN", "starting_structure": "a measured one from the Crystallography Open Database"}, "ground_state": {"method": "r²SCAN", "program": "dft", "energy_above_hull_meV_per_atom": 0, "magnetic_order": "none"}, "notes_on_the_results": {"notes": ["In the vibration at 229 cm⁻¹, with the largest move of an atom taken as 0.1 Å, the first-order changes of length include −0.09 to +0.16 Å for Ca–Si (3.04 to 3.09 Å long, and changing most at 3.08) and −0.04 to +0.05 Å for Sr–Si (3.26 to 3.58 Å long, and changing most at 3.47).", "With a least direct gap of only 0.71 eV in r²SCAN, the Raman strengths are rough, and in our test a gap of 1.2 eV gave ZnO the wrong strongest line. They grow fast as a gap narrows, so any error in the gap shows in them, and a laser of 2.33 eV that is near the real gap, or above it, gives other strengths, by resonance.", "A separate calculation of its harmonic spectrum, by frozen waves, found no imaginary mode at its own wavevectors.", "The remaining notes are on the crystal's structure and ground state.", "At its size, the gap in r²SCAN is typically 20 to 40% too narrow, by our tests, and can be under half the real one."]}, "run_times": {"this_property": ["r²SCAN DFPT Γ-point phonons, permittivity and Born charges with their ground state (12 atoms, 108 k-points, 500-point k-mesh for the density and further k-points of its own for the field's response): 2.3 min on 16 vCPUs (AMD EPYC).", "r²SCAN DFPT Raman tensors and χ⁽²⁾ with their ground state (12 atoms, 45 k-points, 728-point k-mesh for the density and further k-points of its own for the field's response): 12 min on 16 vCPUs (AMD EPYC).", "Together these used 3.9 vCPU-hours."]}}